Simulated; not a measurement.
{"formula": "Li2CrO2F", "space_group": "P-3m1", "property": "relaxed structure and formation energy", "method": {"name": "r²SCAN+U (U = 1 eV on Cr)", "program": "dft", "known_error": "On oxides and halides with a U in our tests, it missed measured formation enthalpies by 0.03 eV per atom and volumes by 1% on average. Its competing phases and elements may have used any of our builds. Put on one zero, their energies agreed within 0.13 meV per atom in nine of ten, but about one magnetic run in fifty ended in another state."}, "notes": ["A learned potential took the relaxation's first steps, and DFT finished it. No distortion of lower symmetry was looked for, except any that an order of spins or orbitals brings, so the crystal may be unstable against one.", "The hull is built from a list of measured and predicted phases of these elements, in the same method. Most of those were relaxed by a learned potential and then loosely by DFT, which in a few left the potential's cell as it was.", "The energies of the metals with a U, and of O₂, F₂ and Cl₂, each have a shift that is fitted to measured formation enthalpies.", "In our tests on fluorides of Cr and Co, the method favoured the metal's higher valence by about 0.2 eV per metal atom, which bears on the energy above the hull.", "The formation energy is relative to bcc Li, Cr's fitted energy, O₂'s fitted energy and F₂'s fitted energy.", "Our list of phases has no other structure of this formula, so none was compared.", "Its gap is called direct or indirect in the zone of the magnetic cell, which is 4 times as large as the crystal's primitive cell and folds its bands.", "In our tests on oxides, the gap in r²SCAN with a U missed measured ones by 0.5 eV on average, and was about as often too wide as too narrow.", "r²SCAN+U can choose the wrong magnetic order, or give one to a crystal that really has none."], "caution": "Some of these results are doubtful; see the notes after them.", "values": {"formation_energy_eV_per_atom": -2.665, "energy_above_hull_meV_per_atom": 2, "band_gap_eV": 3.63, "gap_is_direct": true, "least_direct_gap_eV": 3.63, "density_g_per_cm3": 3.8, "volume_Å3_per_atom": 8.52, "magnetic_order": "antiferromagnetic", "kind_of_order_is_decided_in_this_method": true, "net_moment_μB_per_formula_unit": 0.0, "dimensions_of_bonding": 3, "is_polar": false, "nearest_neighbours_Å": {"Cr–O": 1.99, "Li–F": 2.02}, "neighbours": {"Li": "3 F at 2.02 Å and 3 O at 2.12 Å [LiF₃O₃ octahedron]", "Cr": "6 O at 1.99 Å [CrO₆ octahedron]", "O": "3 Cr at 1.99 Å and 3 Li at 2.12 Å", "F": "6 Li at 2.02 Å"}, "shortest_distances_of_other_pairs_Å": {"Li–Li": 2.82, "Cr–Cr": 2.89, "Li–Cr": 2.93}, "lowest_mixture_of_other_formulas": [{"formula": "LiCrO2", "space_group": "R-3m", "share_of_atoms": 0.667, "formation_energy_eV_per_atom": -2.41, "structure_is_from": "the Materials Project"}, {"formula": "LiF", "space_group": "Fm-3m", "share_of_atoms": 0.333, "formation_energy_eV_per_atom": -3.182, "structure_is_from": "the Materials Project"}], "energy_above_that_mixture_meV_per_atom": 2}, "structure": {"cell": {"a": 2.886, "c": 7.09}, "sites": [["Li", "2d", "1/3", "2/3", 0.3398], ["Cr", "1a", 0, 0, 0], ["O", "2d", "1/3", "2/3", 0.8456], ["F", "1b", 0, 0, 0.5]], "relaxed_in": "r²SCAN+U (U = 1 eV on Cr)", "before_relaxation": {"source": "a calculated one, made by putting other elements into a structure from the Materials Project or the Crystallography Open Database and relaxing it with the learned potential PET-OMat", "space_group": "P-3m1", "cell": {"a": 2.95, "c": 7.168}, "sites": [["Li", "2d", "1/3", "2/3", 0.3383], ["Cr", "1a", 0, 0, 0], ["O", "2d", "1/3", "2/3", 0.8472], ["F", "1b", 0, 0, 0.5]]}}, "notes_on_the_results": {"notes": ["Through its 3 O and 3 F, Li shares edges with 9 Li and 3 Cr, and corners with 3 Li (Li–F–Li 180°) and 3 Cr. Through its 6 O, Cr shares edges with 6 Li and 6 Cr, and corners with 6 Li.", "A non-collinear magnetic order, of which none was calculated, is likely to be lower.", "In its magnetic order, a distortion strains the crystal by up to 0.3% and shifts atoms by up to 0.02 Å, which is averaged out in the structure that is given.", "Occupations of the d shells' natural orbitals, out of 1 for each spin, with U = 1 eV on Cr: Cr, majority 0.99 × 2, 0.98, 0.31 × 2 and minority 0.25, 0.24, 0.10 × 3."]}, "run_times": {"relaxation_and_ground_state": ["r²SCAN+U single point, 15 runs: from 6 s (6 atoms, 147 k-points, spin-polarised, light settings) to 22 s (24 atoms, 48 k-points, spin-polarised, light settings) on 4 vCPUs (Intel Xeon), summing to 2.5 min.", "r²SCAN+U single point, 3 runs (spin-polarised): from 13 s (12 atoms, 576 k-points) to 28 s (24 atoms, 288 k-points) on 16 vCPUs (Intel Xeon), summing to 55 s.", "r²SCAN+U relaxation (6 atoms, 243 k-points, spin-polarised, 6 steps): 12 s on 4 vCPUs (Intel Xeon).", "r²SCAN+U relaxation, 2 runs (spin-polarised): 13 s (24 atoms, 48 k-points, 7 steps) and 14 s (12 atoms, 96 k-points, 6 steps) on 16 vCPUs (Intel Xeon).", "r²SCAN+U single point with band energies, 2 runs (24 atoms, 288 k-points, spin-polarised): 34 s (bands at 17 k-points) and 43 s (bands at 89 k-points) on 16 vCPUs (Intel Xeon).", "Together these used 53 vCPU-minutes."]}}